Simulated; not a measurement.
{"formula": "Sr2CdAsP", "space_group": "Cmc2_1", "property": "effective masses", "method": {"name": "r²SCAN+rVV10 without spin–orbit coupling or phonons, as the bare bands' conductivity masses, averaged over each edge's carriers at 300 K", "program": "The DFT code and BoltzTraP2 26.3.1", "known_error": "In our tests against HSE06 with spin–orbit coupling, r²SCAN's mean masses were 8% off for the electrons of 12 semiconductors and 13% off for the holes of nine, which were mostly too light."}, "notes": ["A carrier's mass is the harmonic mean over directions.", "The distance to the next band is the least at one k-point, among the states within 0.1 eV of the edge.", "The remaining notes are on the crystal's structure and ground state.", "The gap in r²SCAN+rVV10 is typically 20 to 30% too narrow, by our tests."], "values": {"electron_mass_mₑ": 0.18, "electron_masses_by_direction_mₑ": {"along c": 0.16, "along b": 0.16, "along a": 0.21}, "electron_density_of_states_mass_mₑ": 0.17, "effective_density_of_conduction_states_at_300_K_per_cm3": 1.7e+18, "conduction_bottom_at": "Γ", "distance_to_the_next_conduction_band_eV": 0.64, "hole_mass_mₑ": 0.46, "hole_masses_by_direction_mₑ": {"along a": 0.22, "along b": 0.73, "along c": 1.4}, "hole_density_of_states_mass_mₑ": 0.55, "effective_density_of_valence_states_at_300_K_per_cm3": 1e+19, "valence_top_at": "Γ", "distance_to_the_next_valence_band_eV": 0.08}, "structure": {"cell": {"a": 4.4, "b": 16.842, "c": 7.427}, "sites": [["Sr", "4a", 0, 0.0334, 0], ["Sr", "4a", 0, 0.1997, 0.3303], ["Cd", "4a", 0, 0.4048, 0.1528], ["As", "4a", 0, 0.1759, 0.749], ["P", "4a", 0, 0.4399, 0.7946]], "relaxed_in": "r²SCAN+rVV10", "starting_structure": "a calculated one from the Open Quantum Materials Database"}, "ground_state": {"method": "r²SCAN+rVV10", "program": "dft", "energy_above_hull_meV_per_atom": 7, "magnetic_order": "none"}, "run_times": {"this_property": ["r²SCAN+rVV10 single point with band energies (10 atoms, 40 k-points, bands at 42 k-points): 25 s on 4 vCPUs (Intel Xeon).", "r²SCAN+rVV10 single point with band energies, 5 runs (10 atoms, 40 k-points): from 15 s to 31 s (both of those: bands at 320 k-points) on 16 vCPUs (Intel Xeon), summing to 1.8 min.", "BoltzTraP2, band interpolation and Boltzmann transport (10 atoms, 6 bands, 320 irreducible k-points): 13 s on 4 vCPUs (AMD EPYC).", "Together these used 32 vCPU-minutes."]}}